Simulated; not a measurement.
{"formula": "HgIn4P4S", "space_group": "R3m", "property": "orbital make-up of the electronic states", "method": {"name": "r²SCAN+rVV10, with Löwdin's projections of the states", "program": "our DFT code", "known_error": "In our tests on 61 crystals, our DFT code and VASP agreed within 0.05 eV on a centre and 1 point on a share nine times in ten, but another choice of orbitals often changes a share by 10 to 60% of itself, and typically moves a centre by 0.1 eV, or by 0.3 for an early metal's d and 0.7 for a metal's p."}, "notes": ["Our DFT code projects the states on free atoms' orbitals, made orthogonal by Löwdin's method, and our own script averages over energy, so counts and shares are approximate.", "A shell's centre is the mean energy of the middle 80% of its filled states, over all its element's atoms, and its marks are the means around their 10% and 90% points. Its count includes its share of the bonds, so a formally empty shell has one too.", "Energies are from the valence-band top, and states are counted down to −17 eV. A shell may have gaps between its marks, so its centre is a mean and needn't be a level. Weight in a distant band can pull a mark far out, and the centre too.", "The shares of the highest filled and the lowest empty state are means over any states that are degenerate with them. Those within 0.3 eV can differ, since a flatter band nearby can outweigh that state.", "These states are calculated without spin–orbit coupling, which would split Hg 5d and In 5p.", "The remaining notes are on the crystal's structure and ground state.", "Without spin–orbit coupling, a narrow gap in r²SCAN+rVV10 of a compound of Sb, Te, Hg or Tl can be too wide as well as too narrow."], "caution": "Some of these results are doubtful; see the notes after them.", "structure": {"cell": {"a": 4.158, "c": 51.099}, "sites": [["Hg", "3a", 0, 0, 0], ["In", "3a", 0, 0, 0.1974], ["In", "3a", 0, 0, 0.3976], ["In", "3a", 0, 0, 0.5969], ["In", "3a", 0, 0, 0.7975], ["P", "3a", 0, 0, 0.0481], ["P", "3a", 0, 0, 0.2474], ["P", "3a", 0, 0, 0.4477], ["P", "3a", 0, 0, 0.8475], ["S", "3a", 0, 0, 0.6455]], "relaxed_in": "r²SCAN+rVV10", "starting_structure": "a calculated one, made by putting other elements into a structure from the Materials Project or the Crystallography Open Database and relaxing it with the learned potential PET-OMat"}, "values": {"filled_shells": {"Hg 5d": {"electrons_per_atom": 9.9, "centre_eV": -6.63, "lower_mark_eV": -7.0, "upper_mark_eV": -5.2}, "In 5s": {"electrons_per_atom": 1.0, "centre_eV": -6.11, "lower_mark_eV": -10.9, "upper_mark_eV": -3.1}, "In 5p": {"electrons_per_atom": 1.7, "centre_eV": null, "lower_mark_eV": null, "upper_mark_eV": -1.3}, "P 3p": {"electrons_per_atom": 3.9, "centre_eV": -2.58, "lower_mark_eV": -5.6, "upper_mark_eV": -0.9}, "S 3p": {"electrons_per_atom": 4.9, "centre_eV": -2.76, "lower_mark_eV": -6.2, "upper_mark_eV": -1.0}}, "shares_within_0.3_eV_of_the_valence_band_top_percent": {"P 3p": 73, "S 3p": 12, "In 5p": 8, "Hg 5d": 2, "the rest": 3}, "shares_within_0.3_eV_of_the_conduction_band_bottom_percent": {"In 5s": 29, "P 3p": 13, "In 5p": 3, "S 3p": 3, "Hg 5d": 1, "the rest": 51}, "shares_of_the_highest_filled_state_percent": {"P 3p": 79, "S 3p": 9, "In 5p": 7, "Hg 5d": 2, "the rest": 3}, "shares_of_the_lowest_empty_state_percent": {"In 5s": 36, "P 3p": 5, "In 5p": 1, "the rest": 57}}, "ground_state": {"method": "r²SCAN+rVV10", "program": "our DFT code", "energy_above_hull_meV_per_atom": 26, "magnetic_order": "none"}, "notes_on_the_results": {"notes": ["Part of In 5p lies far down, among the s bands, which pull its lower mark down to −10.6 eV, and can pull its centre too, which comes out at −4.44 eV, so neither is given as a value.", "The rest of the states lies in shells that aren't named, such as most elements' outer s, or in no orbital, as between the atoms. At the conduction-band bottom it is so large that the named shells are a poor description. Most metals' empty p shells aren't projected on, so their neighbours' counts and shares take in part of that weight."]}, "run_times": {"this_property": ["Our DFT code, r²SCAN+rVV10 single point with density of states (10 atoms, 8×8×8 k-mesh, 16×16×16 k-mesh for the density of states): 60 s on 16 vCPUs (AMD EPYC)."]}}